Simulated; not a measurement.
{"formula": "MgTiPd2Sb2", "space_group": "I-42d", "property": "effective masses", "method": {"name": "r²SCAN without spin–orbit coupling or phonons, as the bare bands' conductivity masses, averaged over each edge's carriers at 300 K", "program": "The DFT code and BoltzTraP2 26.3.1", "known_error": "In our tests against HSE06 with spin–orbit coupling, r²SCAN's mean masses were 8% off for the electrons of 12 semiconductors and 13% off for the holes of nine, which were mostly too light."}, "notes": ["A carrier's mass is the harmonic mean over directions.", "The distance to the next band is the least at one k-point, among the states within 0.1 eV of the edge.", "Coordinates of k are in the reciprocal axes of the conventional cell."], "caution": "The crystal's structure or ground state is in some doubt; see the notes after the results.", "structure": {"cell": {"a": 6.217, "c": 12.524}, "sites": [["Mg", "4a", 0, 0, 0], ["Ti", "4b", 0, 0, 0.5], ["Pd", "8d", 0.267, 0.25, 0.125], ["Sb", "8c", 0, 0, 0.2459]], "relaxed_in": "r²SCAN", "starting_structure": "a calculated one from the Open Quantum Materials Database"}, "values": {"electron_mass_mₑ": 1.3, "electron_masses_by_direction_mₑ": {"in the ab plane": 0.91, "along c": 12}, "electron_density_of_states_mass_mₑ": 3.0, "effective_density_of_conduction_states_at_300_K_per_cm3": 1.3e+20, "conduction_bottom_at": "near k = (0, 0, 0.59)", "distance_to_the_next_conduction_band_eV": 0.0, "hole_mass_mₑ": 0.86, "hole_masses_by_direction_mₑ": {"in the ab plane": 0.89, "along c": 0.79}, "hole_density_of_states_mass_mₑ": 0.92, "effective_density_of_valence_states_at_300_K_per_cm3": 2.2e+19, "valence_top_at": "Γ", "distance_to_the_next_valence_band_eV": 0.06}, "ground_state": {"method": "r²SCAN", "program": "dft", "energy_above_hull_meV_per_atom": 0, "magnetic_order": "none"}, "notes_on_the_results": {"notes": ["The conduction band comes within 0.02 eV of its bottom at Γ too.", "The remaining notes are on the crystal's structure and ground state.", "Without spin–orbit coupling, a narrow gap in r²SCAN of a compound of Sb, Te, Hg or Tl can be too wide as well as too narrow."]}, "run_times": {"this_property": ["r²SCAN single point with band energies, 2 runs (12 atoms, 5×5×5 k-mesh): 10 s (bands at 1 k-point) and 24 s (bands at 30 k-points) on 4 vCPUs (AMD EPYC).", "r²SCAN single point with band energies, 5 runs (12 atoms, 5×5×5 k-mesh): from 13 s (bands at 92 k-points) to 29 s (bands at 320 k-points) on 16 vCPUs (AMD EPYC), summing to 2.0 min.", "BoltzTraP2, band interpolation and Boltzmann transport (12 atoms, 9 bands, 490 irreducible k-points): 13 s on 4 vCPUs (AMD EPYC).", "Together these used 35 vCPU-minutes."]}}